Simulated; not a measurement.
{"formula": "Mg2TeSe", "space_group": "I-42d", "property": "point defect", "of": {"defect": "N on Se's site"}, "method": {"name": "r²SCAN+rVV10 supercell at one k-point, searched from several starting structures in PBEsol, corrected for its size, and set against HSE06's band edges", "program": "VASP 6.6.1, with our DFT code for the band edges and the permittivity, and pydefect 0.10.1 for the correction", "known_error": "Twenty-four acceptors' levels were 0.26 eV from measured ones on average, and mostly too deep, and localised holes were up to 0.8 eV too deep; formation energies were 0.5 eV off for Schottky and Frenkel pairs, nearly all in halides, and a like calculation of neutral oxygen vacancies was 0.8 eV off."}, "notes": ["Charges from +1 to −1 were calculated, in a supercell of 48 atoms whose images lie 11.6 Å apart. There, at one mean-value k-point, away from Γ, VASP relaxed seven defect structures with PBEsol, and then, with r²SCAN+rVV10, the best at each charge that the defect held. A relaxation stops, often at its first step in the second functional, once it is predicted to gain under 4 meV more in the first or 8 meV in the second, and that gain is counted. One that runs out of steps may have up to 50 meV left. The size correction (after Kumagai and Oba) uses a static permittivity of 7.0 to 7.1 by axis.", "The remaining notes are on the crystal's structure and ground state.", "The gap in r²SCAN+rVV10 is typically 20 to 30% too narrow, by our tests.", "With spin–orbit coupling a gap in r²SCAN+rVV10 is usually too narrow, so it needn't be nearer the real one than the gap without."], "caution": "Some of these results are doubtful; see the notes after them.", "values": {"host_band_gap_eV": 3.27, "stable_charges": [0, -1], "further_charges_may_be_stable": true, "transition_levels": [{"charges": "0/-1", "above_valence_band_eV": 0.79, "below_conduction_band_eV": 2.48, "kind": "hole localised at the defect"}], "formation_energy_with_fermi_level_at_valence_band_top_eV": {"0": 2.03, "-1": 2.82}, "formation_energy_with_fermi_level_in_mid_gap_eV": 1.19, "growth_for_these_energies": {"favours_the_defect": "most", "chemical_potentials_from_elements_at_0_K_eV": {"N": -1.03, "Se": -2.03}, "in_equilibrium_with": ["the phases into which the crystal would decompose, in its place", "N₂ gas at 1000 K and 1 bar", "solid MgSe from the Materials Project", "solid Mg₃N₂ from the Materials Project"]}, "unpaired_electrons": {"0": 1, "-1": 0}, "capture_of_a_carrier": {"charge_before": 0, "captures": "electron", "zero_phonon_line_eV": 2.48, "relaxation_energy_eV": 0.64, "mean_phonon_energy_meV": 21, "huang_rhys_factor": 30.3, "classical_barrier_to_nonradiative_capture_eV": 1.31, "emission_peak_if_radiative_eV": 1.83, "emission_width_at_300_K_eV": 0.44}}, "structure": {"cell": {"a": 6.189, "c": 12.314}, "sites": [["Mg", "8d", 0.2773, 0.25, 0.125], ["Te", "4a", 0, 0, 0], ["Se", "4b", 0, 0, 0.5]], "relaxed_in": "r²SCAN+rVV10", "starting_structure": "a calculated one from the Alexandria database"}, "ground_state": {"method": "r²SCAN+rVV10", "program": "our DFT code", "energy_above_hull_meV_per_atom": 22, "magnetic_order": "none"}, "notes_on_the_results": {"notes": ["Aligned by the mean electrostatic potential, HSE06's valence-band top lies 0.29 eV below r²SCAN+rVV10's, and its conduction-band bottom 0.01 eV below r²SCAN+rVV10's, whose gap is 2.98 eV with the supercell's settings. These values leave out spin–orbit coupling, which narrows the ground state's gap by 0.17 eV. Unless it is said below, a deep level stays put while those edges move, so its depth changes by that edge's shift.", "At the level (0/−1) the hole is localised on a single Te (one with 4 Mg neighbours). Its energy is taken from the orbital that it empties, in the distorted cell with that orbital filled, since r²SCAN would spread it out, and moves with the valence-band top from r²SCAN to HSE06. It isn't known whether the defect can turn positive, since no starting structure put a second hole into the first one's distortion.", "At a charge of −1, it has 4 Mg at 2.03 Å, where Se had 4 Mg at 2.58 Å. At a charge of 0 the defect has the localised hole. 58% of its orbital is on one Te, with 20% on another Te nearby. The first Te's 4 bonds to Mg, of 2.78 to 2.90 Å, lengthen by between 0.04 and 0.52 Å. The Te moves 0.38 Å relative to those neighbours.", "These energies put the crystal 22 meV per atom above its competing phases of other formulas, which is within the functional's error, so it is taken as level with them, which narrows the chemical potentials' range or fixes them.", "At a charge of 0 the defect can capture an electron from the conduction-band bottom, which frees 2.48 eV. The atoms then move, by 6.0 amu^½ Å in mass-weighted distance, and give 0.64 eV to phonons, so the emission peaks at 1.83 eV. Of that relaxation, 0.11 eV is the correction for the cell's size, mostly for the ions' polarisation beyond it. The motion and its forces are only those within the cell. By the forces that set off that motion, the phonons' mean energy is 21 meV, and so the Huang–Rhys factor is 30. That makes the band 0.28 eV wide at half its height in the cold, and 0.44 eV at 300 K. The two states' parabolas cross 1.3 eV up, which is the classical barrier to capture without light. Any error in HSE06's gap passes into these energies. Stiff modes rule the phonons' mean energy, so the Huang–Rhys factor is a lower bound. In our tests in GaN, this method's emission peaks were 0.15 to 0.9 eV too low.", "N₂ is taken as no richer than at 1000 K and 1 bar, and all else is at 0 K. With the Fermi level less than 0.45 eV below the conduction-band bottom its energy is below zero, so it would form until it had pushed the Fermi level back.", "Only the nearest neighbours are listed, so longer bonds may be left out. HSE06 often makes so wide a gap too narrow, by a few tenths of an eV or, in the widest, by over 2 eV, so levels may lie further from one edge or both than is given, and one just inside the true gap may be missed. The edges' error also passes into the formation energies of charged states, and of those with a shallow or localised carrier.", "The remaining notes are on the crystal's structure and ground state.", "An estimate puts this formula's other structure higher. It rests on a stored DFT result in our DFT code's r²SCAN, shifted by a fit to the scale of our DFT code's r²SCAN+rVV10. Only the shift depends on a structure that a learned potential relaxed."]}, "run_times": {"this_property": ["Our DFT code, r²SCAN single point, 2 runs (8 atoms): 7 s (36 k-points) and 9 s (144 k-points) on 4 vCPUs (AMD EPYC).", "Our DFT code, r²SCAN single point with band energies, 3 runs (8 atoms): from 10 s (36 k-points, bands at 9 k-points) to 12 s (36 k-points, bands at 49 k-points) on 4 vCPUs (AMD EPYC), summing to 33 s.", "Our DFT code, HSE06 single point with band energies (8 atoms, 3×3×3 k-mesh, bands at 2 k-points): 22 s on 16 vCPUs (AMD EPYC).", "Our DFT code, r²SCAN DFPT Γ-point phonons, permittivity and Born charges with their ground state (8 atoms, 36 k-points, further k-points of its own for the field's response): 87 s on 4 vCPUs (AMD EPYC).", "pydefect, finite-size charge corrections, 18 runs: 2 to 4 s each on 4 vCPUs (AMD EPYC), summing to 47 s.", "Its runs, timed or not, include those on the perfect crystal, and any on an element, but not those behind its hull of competing phases."]}}